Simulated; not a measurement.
{"formula": "Ti2MnCoPt2Al2", "space_group": "P-4m2", "property": "magnetic moments under pressure", "method": {"name": "r²SCAN, from cells of slightly less and more volume with the shape and atoms relaxed, at 0 K", "program": "dft", "known_error": "In our tests of r²SCAN on three strongly magnetic metals, the net moment's fall with pressure was within 12% of the measured one in two of them, but three times too small in YFe₂, and in 29 crystals whose d ln m/d ln V was 1 or more, another meta-GGA found no magnetic order in half, and typically differed by a factor of two in the rest."}, "notes": ["The values leave out spin–orbit coupling.", "The remaining notes are on the crystal's structure and ground state.", "r²SCAN puts the magnetic metals Cr, Fe and Co too low in energy beside many of their compounds, so one that has been made can seem unstable, most of all where that element is among its competing phases.", "r²SCAN can give a metal moments that are too large, or that the real one lacks, and can choose the wrong order."], "values": {"log_moment_slope_with_log_volume": 1.76, "hydrostatic_bulk_modulus_GPa": 194}, "structure": {"cell": {"a": 4.259, "c": 6.082}, "sites": [["Ti", "2g", 0, 0.5, 0.2478], ["Mn", "1a", 0, 0, 0], ["Co", "1c", 0.5, 0.5, 0.5], ["Pt", "1b", 0.5, 0.5, 0], ["Pt", "1d", 0, 0, 0.5], ["Al", "2g", 0, 0.5, 0.7487]], "relaxed_in": "r²SCAN", "starting_structure": "a calculated one from the Open Quantum Materials Database"}, "ground_state": {"method": "r²SCAN", "program": "dft", "energy_above_hull_meV_per_atom": 28, "magnetic_order": "antiferromagnetic"}, "notes_on_the_results": {"notes": ["With 2% less and more volume (steps of 0.02 in ln V), and the shape and atoms relaxed, in the same magnetic order, the pressure changes by +4.07 and −3.71 GPa, which is a bulk modulus of 194 GPa. Each 1% of volume changes a by 0.34% and c by 0.32%.", "The integral of the spin density's size, which is 0.30 μB per atom, changes by −3.36% when squeezed and by +3.66% when stretched, so d ln m/d ln V is 1.76."]}, "run_times": {"this_property": ["r²SCAN relaxation in a fixed cell, 5 runs (16 atoms, 392 k-points, spin-polarised): from 38 s (1 step) to 51 s (2 steps) on 16 vCPUs (AMD EPYC), summing to 3.7 min."]}}